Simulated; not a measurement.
{"material": "amorphous C₆₁Si₂₅H₁₄ at 2.290 g/cm³", "nominal_atomic_percent": {"C": 61.0, "H": 14.0, "Si": 25.0}, "how_its_cells_were_made": "Learned potentials (NEPs) cooled 6 melts of about 113 atoms (starting temperature 4000 K) at 35 to 140 K/ps, at the stated density. Of several coolings of each, the amorphous one of lowest energy was annealed by the learned potential PET-MAD. The amorphous ones were 4 from NEP89. VASP, in r²SCAN+rVV10 without spin, then relaxed each glass's atoms at 0 K. Springs hindered gas molecules from forming while it was hot. The density is an input. So fast a quench leaves far more dangling bonds than a real film has, and the composition may really crystallise or unmix.", "cell": "Number 2 of 4. One cell's values scatter about the glass's.", "atoms_in_the_cell": {"C": 68, "H": 16, "Si": 28}, "structure": {"method": "A learned potential's quench, last relaxed in r²SCAN+rVV10 by our DFT code.", "cubic_cell_side_angstrom": 10.55, "positions_angstrom": {"C": [[6.47, 8.48, 2.32], [2.65, 8.08, 3.79], [0.57, 3.43, 8.9], [6.43, 7.13, 2.77], [5.9, 3.28, 9.55], [6.25, 8.0, 5.13], [3.57, 1.81, 8.12], [9.03, 2.19, 2.65], [9.76, 9.88, 6.28], [0.22, 2.79, 6.56], [9.14, 3.48, 3.22], [7.05, 2.92, 10.16], [3.64, 10.16, 10.03], [2.46, 6.64, 4.0], [2.85, 5.93, 5.12], [8.33, 4.71, 3.01], [0.21, 8.82, 1.33], [4.4, 1.91, 5.42], [6.85, 6.96, 4.19], [4.64, 3.35, 5.69], [9.68, 5.08, 4.88], [9.43, 7.79, 7.57], [8.85, 5.66, 3.94], [3.78, 6.38, 6.11], [2.43, 3.72, 2.88], [1.02, 0.74, 10.45], [0.23, 1.24, 4.68], [8.98, 9.23, 5.23], [0.01, 2.71, 5.12], [9.43, 5.1, 9.71], [8.16, 10.01, 4.31], [6.25, 5.93, 2.0], [7.29, 0.8, 7.97], [7.17, 0.61, 1.94], [9.19, 6.43, 10.05], [9.95, 3.71, 4.41], [9.02, 7.84, 5.17], [0.22, 3.87, 7.51], [10.41, 0.56, 6.05], [4.0, 1.55, 4.18], [7.77, 1.84, 2.16], [5.0, 8.55, 7.71], [0.64, 5.6, 1.57], [4.47, 5.5, 6.95], [10.52, 5.23, 7.28], [9.6, 9.77, 1.6], [1.2, 7.55, 9.64], [4.25, 3.97, 6.85], [9.7, 9.23, 7.6], [4.88, 0.94, 6.36], [3.49, 3.16, 7.8], [9.92, 9.95, 8.83], [5.11, 2.57, 1.7], [5.14, 10.41, 10.38], [3.5, 8.9, 4.5], [8.42, 7.07, 4.05], [4.55, 0.86, 7.65], [2.9, 2.89, 10.52], [5.14, 4.0, 4.46], [0.59, 4.37, 0.74], [0.94, 1.3, 1.26], [7.3, 8.85, 9.85], [9.45, 7.12, 6.26], [0.15, 1.48, 7.07], [0.03, 4.29, 10.02], [2.7, 7.59, 9.53], [7.16, 4.85, 2.18], [9.92, 5.77, 6.12]], "H": [[8.67, 7.57, 3.1], [6.66, 5.96, 4.56], [6.89, 1.57, 7.31], [5.62, 0.25, 5.93], [6.19, 3.71, 4.28], [5.07, 5.08, 4.47], [5.77, 3.19, 8.48], [6.93, 8.14, 5.97], [1.82, 3.48, 3.76], [2.58, 4.88, 5.17], [1.33, 1.11, 4.63], [8.27, 0.54, 4.43], [8.7, 4.58, 9.08], [8.02, 0.25, 7.38], [0.08, 5.53, 2.52], [2.28, 9.55, 7.61]], "Si": [[6.27, 9.53, 4.08], [10.3, 0.84, 2.64], [8.18, 1.64, 9.4], [5.87, 10.22, 8.59], [2.77, 1.21, 9.75], [8.02, 9.63, 2.47], [4.13, 10.42, 3.49], [0.59, 9.43, 10.12], [4.48, 5.7, 1.19], [4.14, 3.06, 3.17], [5.37, 0.74, 1.45], [3.36, 9.01, 8.5], [2.42, 3.93, 9.08], [1.72, 2.99, 1.35], [3.66, 6.03, 9.59], [5.86, 8.76, 0.51], [6.81, 3.19, 1.46], [2.39, 5.55, 2.49], [0.15, 7.1, 0.61], [4.53, 3.54, 0.29], [5.49, 6.68, 8.2], [1.96, 9.04, 2.25], [8.58, 10.1, 10.36], [4.56, 8.08, 5.89], [7.86, 7.36, 9.02], [3.44, 8.52, 0.47], [0.02, 6.67, 8.53], [10.45, 1.43, 8.92]]}}, "density": {"method": "It's an input.", "g_per_cm3": 2.29}, "pressure": {"method": "The static pressure at that density, in r²SCAN+rVV10 by our DFT code.", "known_error": "It was within 1.5 GPa of VASP's in 19 films. It depends on the quench, and isn't a prediction of a deposited film's stress.", "gpa": 0.6}, "thermal_conductivity": {"method": "Calculated by the harmonic theory of Allen and Feldman, in r²SCAN+rVV10 without spin, by our plane-wave PAW DFT code. That relaxed the cell's atoms again at its volume, to 0.003 eV/Å, and found its force constants by perturbation theory, at 500 eV and the k-point (¼, ¼, ¼). They were interpolated to 4×4×4 wavevectors. The long-ranged forces of the Born charges are left out in this cell, where the filled and empty levels at that k-point, which may be a defect's, lie within 0.5 eV, and the levels there are smeared by 0.05 eV. A mode's diffusivity sums its couplings to the others by the heat flux, and we gave that sum's delta function a Gaussian's standard deviation of 2 meV, which is four spacings of the lower half of the modes. The modes have Bose–Einstein statistics, and the structure is frozen at every temperature. Anharmonicity, the long free paths of sound waves, any electrons' heat and a film's interfaces are left out.", "known_error": "It failed its check, and can read far too low. For 17 films of silicon nitride, silicon and carbon at room temperature, it gave a median 0.7 of the measured value, and 0.4 to 1.0 for eight in ten. It told them apart no better than one constant does. Hydrogenated silicon came out at a third of the measured value, and a bulk diamond-like carbon at under a tenth. Three carbon films read 0.8 to 1.5 at room temperature, and 0.4 to 0.9 at 100 K.", "cautions": ["Some of these results are doubtful; see the notes after them."], "at_300_k_w_per_m_k": 0.987, "along_x_y_and_z_at_300_k_w_per_m_k": [0.695, 1.32, 0.945], "by_temperature_w_per_m_k": {"100 K": 0.409, "150 K": 0.631, "200 K": 0.791, "250 K": 0.905, "300 K": 0.987, "400 K": 1.09, "500 K": 1.15, "600 K": 1.19}, "notes_on_the_results": {"cautions": ["In this cell, halving or doubling the Gaussian changes the value at 100 K by 14%."]}}, "notes_on_the_results": {"remarks": ["2 of the 6 melts ended with crystallites or stacked layers, and are left out."]}, "run_times": ["r²SCAN+rVV10 relaxation, perturbation theory and Allen–Feldman sums in our DFT code (112 atoms): 544 s on 16 vCPUs (AMD EPYC)."]}